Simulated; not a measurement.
{"formula": "BaPbF6", "space_group": "R-3", "property": "Bader charges", "method": {"name": "r²SCAN, with Bader's analysis of the density", "program": "our DFT code", "known_error": "In our tests on over 100 crystals, our DFT code's and VASP's mean charges of an element differed by 0.01 e in the median, and by about 0.3 e at most, in perchlorates, where our DFT code's match a calculation with all the electrons."}, "notes": ["A Bader charge is not an oxidation state: in a salt it's usually smaller, and in an alloy it also counts how the atoms share the space.", "Our own script averages the atoms' charges, and gives any maximum of the density on a bond between two like atoms of a non-metal or metalloid to those atoms.", "The values leave out spin–orbit coupling.", "The remaining notes are on the crystal's structure and ground state.", "The gap of a halide in r²SCAN is typically 25 to 35% too narrow, by our tests."], "structure": {"cell": {"a": 7.449, "c": 7.517}, "sites": [["Ba", "3a", 0, 0, 0], ["Pb", "3b", 0, 0, 0.5], ["F", "18f", 0.059, 0.2379, 0.6768]], "relaxed_in": "r²SCAN", "starting_structure": "a calculated one from the Materials Cloud three-dimensional crystals database, as copied in the data set Massive Atomic Diversity"}, "values": {"mean_charges_e": {"Ba": 1.78, "Pb": 2.5, "F": -0.71}, "mean_basin_volumes_Å3": {"Ba": 23.2, "Pb": 12.9, "F": 14.1}}, "ground_state": {"method": "r²SCAN", "program": "our DFT code", "energy_above_hull_meV_per_atom": 0, "magnetic_order": "none"}, "run_times": {"this_property": ["Our DFT code, r²SCAN single point with Bader charges (8 atoms, 320 k-points): 10 s on 4 vCPUs (AMD EPYC)."]}}